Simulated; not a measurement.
{"formula": "ScAuSn", "space_group": "F-43m", "property": "infrared spectrum", "method": {"name": "r²SCAN, from the harmonic vibrations at Γ and the Born charges", "program": "dft", "known_error": "In our tests of r²SCAN on 200 measured infrared and Raman lines of 41 crystals, half of the frequencies were within 1.6% and nine in ten within 7%, soft ones worst, but no intensity was compared with a measurement."}, "notes": ["By symmetry, the optical modes are 2T2, seen in both Raman and infrared spectra.", "The lines are at their harmonic, transverse frequencies. Stability away from Γ wasn't calculated. Intensities are areas, averaged over directions and for a mole of the formula as it's written. A relative one has the largest as 100. Only the main shares of the kinetic energy are given.", "The remaining notes are on the crystal's structure and ground state.", "In an intermetallic compound, boride, carbide or silicide of a transition metal, the gap in r²SCAN can be too wide as well as too narrow.", "With spin–orbit coupling a gap in r²SCAN is usually too narrow, so it needn't be nearer the real one than the gap without."], "caution": "Some of these results are doubtful; see the notes after them.", "structure": {"cell": {"a": 6.464}, "sites": [["Sc", "4a", 0, 0, 0], ["Au", "4c", 0.25, 0.25, 0.25], ["Sn", "4b", 0.5, 0.5, 0.5]], "relaxed_in": "r²SCAN", "starting_structure": "a measured one from the Crystallography Open Database"}, "values": {"infrared_active_lines": 2, "strongest_line_cm-1": null}, "ground_state": {"method": "r²SCAN", "program": "dft", "energy_above_hull_meV_per_atom": 0, "magnetic_order": "none"}, "notes_on_the_results": {"notes": ["In r²SCAN the gap is only 0.23 eV, under the 0.3 eV that we ask of an infrared spectrum. So the spectrum's numbers are only as calculated, and none but the number of lines counts as a value.", "The Born charges, as means over directions and each element's atoms, are 1.54 for Sc, −2.12 for Au and 0.59 for Sn. A flat surface's strongest phonon polariton, at which the permittivity is −1, lies at 212 cm⁻¹.", "Spin–orbit coupling more than halves the gap in r²SCAN, so these values, which leave it out, may be far off."]}, "run_times": {"this_property": ["r²SCAN DFPT Γ-point phonons, permittivity and Born charges with their ground state (3 atoms, 7×7×7 k-mesh, 7×7×7 k-mesh for the density and further k-points of its own for the field's response): 19 s on 4 vCPUs (AMD EPYC)."]}}